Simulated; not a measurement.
{"formula": "Ba2TeF2", "space_group": "I4/mmm", "property": "orbital make-up of the electronic states", "method": {"name": "r²SCAN+rVV10, with Löwdin's projections of the states", "program": "our DFT code", "known_error": "In our tests on 61 crystals, our DFT code and VASP agreed within 0.05 eV on a centre and 1 point on a share nine times in ten, but another choice of orbitals often changes a share by 10 to 60% of itself, and typically moves a centre by 0.1 eV, or by 0.3 for an early metal's d and 0.7 for a metal's p."}, "notes": ["Our DFT code projects the states on free atoms' orbitals, made orthogonal by Löwdin's method, and our own script averages over energy, so counts and shares are approximate.", "A shell's centre is the mean energy of the middle 80% of its filled states, over all its element's atoms, and its marks are the means around their 10% and 90% points. Its count includes its share of the bonds, so a formally empty shell has one too.", "What a shell has below the lowest energy that is counted, as in the 2s bands of N, O and F, is left out, so its count can be short.", "Energies are from the valence-band top, and states are counted down to −12 eV, or −17 for Ba 5p and Te 5s. A shell may have gaps between its marks, so its centre is a mean and needn't be a level. Weight in a distant band can pull a mark far out, and the centre too.", "The shares of the highest filled and the lowest empty state are means over any states that are degenerate with them. Those within 0.3 eV can differ, since a flatter band nearby can outweigh that state.", "The rest of the states lies in shells that aren't named, such as most elements' outer s, or in no orbital, as between the atoms. Most metals' empty p shells aren't projected on, so their neighbours' counts and shares take in part of that weight.", "The empty d shell of Ba is projected on for the shares, and not for the counts.", "The d shell of Ba is wide enough to take in part of the neighbours' states, so its weight in the filled states can be too high.", "These states are calculated without spin–orbit coupling, which would split Ba 5p and Te 5p.", "The remaining notes are on the crystal's structure and ground state.", "The gap in r²SCAN+rVV10 is typically 20 to 30% too narrow, by our tests.", "With spin–orbit coupling a gap in r²SCAN+rVV10 is usually too narrow, so it needn't be nearer the real one than the gap without."], "values": {"filled_shells": {"Ba 5p": {"electrons_per_atom": 6.0, "centre_eV": -12.51, "lower_mark_eV": -12.8, "upper_mark_eV": -11.6}, "Te 5s": {"electrons_per_atom": 1.9, "centre_eV": -9.31, "lower_mark_eV": -9.8, "upper_mark_eV": -9.2}, "Te 5p": {"electrons_per_atom": 5.4, "centre_eV": -0.98, "lower_mark_eV": -1.7, "upper_mark_eV": -0.2}, "F 2p": {"electrons_per_atom": 5.7, "centre_eV": -5.1, "lower_mark_eV": -5.4, "upper_mark_eV": -4.7}}, "shares_within_0.3_eV_of_the_valence_band_top_percent": {"Te 5p": 83, "Ba 5d": 14, "F 2p": 1, "the rest": 2}, "shares_within_0.3_eV_of_the_conduction_band_bottom_percent": {"Ba 5d": 86, "F 2p": 6, "Te 5p": 1, "the rest": 7}, "shares_of_the_highest_filled_state_percent": {"Te 5p": 84, "Ba 5d": 12, "F 2p": 1, "the rest": 2}, "shares_of_the_lowest_empty_state_percent": {"Ba 5d": 86, "F 2p": 6, "the rest": 8}}, "structure": {"cell": {"a": 4.364, "c": 13.847}, "sites": [["Ba", "4e", 0, 0, 0.3568], ["Te", "2a", 0, 0, 0], ["F", "4d", 0, 0.5, 0.25]], "relaxed_in": "r²SCAN+rVV10", "starting_structure": "a calculated one from the Alexandria database"}, "ground_state": {"method": "r²SCAN+rVV10", "program": "our DFT code", "energy_above_hull_meV_per_atom": 0, "magnetic_order": "none"}, "notes_on_the_results": {"notes": ["The highest energy at which Ba 5p holds most of the states is −12.18 eV, and the next band begins 2.65 eV above that."]}, "run_times": {"this_property": ["Our DFT code, r²SCAN+rVV10 single point with density of states, 2 runs (5 atoms, 6×6×6 k-mesh, 13×13×13 k-mesh for the density of states): 7 to 10 s each on 16 vCPUs (AMD EPYC).", "Of these, the runs added for the analysis of the shells (methods run: r²SCAN+rVV10) used 1.9 vCPU-minutes.", "Of these, the runs added for the analysis of the band edges (methods run: r²SCAN+rVV10) used 2.7 vCPU-minutes.", "A calculation may also rest on runs that weren't added for it."]}}